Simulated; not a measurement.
{"formula": "Cu2MgF8", "space_group": "P2_1/c", "property": "electric field gradients and quadrupole couplings", "method": {"name": "r²SCAN", "program": "dft", "known_error": "In our tests on 74 crystals, 83 quadrupole couplings of various elements lay typically 10% from the measured ones, and within 25% four times in five, though small ones can be far off."}, "notes": ["The gradients are for atoms at rest. Vzz is the tensor's principal value of largest size. A coupling is the size of eQVzz/h, for the isotope's tabulated quadrupole moment Q (Stone, IAEA, INDC(NDS)-0833, 2021). A site's number counts its element's sites in the structure's order.", "The remaining notes are on the crystal's structure and ground state.", "In our tests on oxides and fluorides of Cu or Ag that is beyond divalent, the gap in r²SCAN was typically 45 to 65% narrower than HSE06's, which may itself be too wide."], "caution": "The crystal's structure or ground state is in some doubt; see the notes after the results.", "values": {"sites": {"Cu": {"Vzz_1e21_V_per_m2": -26.1, "asymmetry": 0.04, "Vzz_axis": "at 90° to its shortest bond (to F)", "isotope": "63Cu", "quadrupole_coupling_size_MHz": 139, "highest_NQR_line_MHz": 69.4}, "Mg": {"Vzz_1e21_V_per_m2": -0.63, "asymmetry": 0.05, "isotope": "25Mg", "quadrupole_coupling_size_MHz": 3.04, "highest_NQR_line_MHz": 0.913}, "F1": {"Vzz_1e21_V_per_m2": 20.5, "asymmetry": 0.14}, "F2": {"Vzz_1e21_V_per_m2": 20.0, "asymmetry": 0.25}, "F3": {"Vzz_1e21_V_per_m2": 20.7, "asymmetry": 0.13}, "F4": {"Vzz_1e21_V_per_m2": 22.4, "asymmetry": 0.29}}}, "structure": {"cell": {"a": 5.276, "b": 4.951, "c": 10.578, "beta": 108.86}, "sites": [["Cu", "4e", 0.3718, 0.2399, 0.3153], ["Mg", "2a", 0, 0, 0], ["F", "4e", 0.0861, 0.1994, 0.1735], ["F", "4e", 0.1711, 0.2234, 0.4199], ["F", "4e", 0.3404, 0.7127, 0.5447], ["F", "4e", 0.4288, 0.7468, 0.288]], "relaxed_in": "r²SCAN", "starting_structure": "a guess, made by putting other elements into another crystal's structure, and relaxing or resizing it with learned potentials"}, "ground_state": {"method": "r²SCAN", "program": "dft", "energy_above_hull_meV_per_atom": 103, "magnetic_order": "none"}, "notes_on_the_results": {"notes": ["Among the atoms of Cu, Vzz lies along 2 different directions.", "By Löwdin's projections, Cu's d orbitals hold 8.94 electrons, and dxy + dx²−y² − (dxz + dyz)/2 − dz² is −0.93, with z along the axis of Vzz. These counts move charge from anions to cations, so they compare only between sites with like neighbours, and to about 0.03 electron. A positive imbalance makes Vzz more positive, but uneven p orbitals, which aren't counted, often outweigh it.", "The remaining notes are on the crystal's structure and ground state.", "Learned potentials relaxed some other structures of this formula and put them higher, and DFT didn't calculate them, so one may still be lower."]}, "run_times": {"this_property": ["r²SCAN single point with electric field gradients (22 atoms, 144 k-points): 9 s on 16 vCPUs (AMD EPYC).", "r²SCAN single point (22 atoms, 144 k-points): 16 s on 16 vCPUs (AMD EPYC).", "Together these used 6.7 vCPU-minutes."]}}